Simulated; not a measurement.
{"formula": "V2MnIr", "space_group": "F-43m", "property": "optical response and colour of a metal", "method": {"name": "r²SCAN", "program": "dft", "known_error": "In our tests on 21 metals, its reflectance near 633 nm missed the measured one by 4 percentage points in the median, but by 19 to 28 in copper, TiN and AuAl₂, and in an earlier test by 38 in VN."}, "notes": ["The spectrum is that of independent particles, without local fields or spin–orbit coupling. The free electrons' damping isn't calculated, but taken as 0.1 eV. The transitions between bands are smeared by 0.1 eV, and their lifetimes, which would smooth peaks and dips, are left out.", "A reflectance is a flat surface's at normal incidence, and the colour is that of its mirror reflection in daylight. They and ε are means over polarisations. The film is free-standing and has that mean ε, and the sunlight is AM1.5G. The sphere is far smaller than the wavelength, and a value for a range is a mean over photon energy.", "These are the figures of the magnetic order that is given, and can change much with that order. The plasma energy and colour can be far off if the moments are false.", "The remaining notes are on the crystal's structure and ground state.", "r²SCAN can give a metal moments that are too large, or that the real one lacks, and can choose the wrong order.", "r²SCAN's large moments on V made several metals' volumes over 5% too large in our tests."], "caution": "Some of these results are doubtful; see the notes after them.", "values": {"unscreened_plasma_energy_of_free_electrons_eV": null, "lowest_plasmon_eV": null, "interband_onset_eV": null, "reflectance_percent": {"450 nm": 60, "550 nm": 62, "633 nm": 60, "650 nm": 59}, "permittivity_at_633_nm": {"ε1": 20, "ε2": 40}, "interband_ε2": {"0.5 eV": 25, "0.75 eV": 54, "1 eV": 42, "1.25 eV": 31, "1.5 eV": 32, "2 eV": 42, "3 eV": 26, "5 eV": 12}, "colour_CIELAB": {"L*": 83, "a*": -1, "b*": 1, "C*": 2}, "sunlight_absorbed_by_an_opaque_piece_percent": 40, "daylight_through_a_10_nm_film_percent": 10, "absorption_of_a_small_sphere_in_water_um2_per_um3": {"400 to 700 nm": 7.6, "700 to 1350 nm": 2.6}, "mean_interband_ε2_from_800_to_2500_nm": 39}, "structure": {"cell": {"a": 6.022}, "sites": [["V", "4a", 0, 0, 0], ["V", "4c", 0.25, 0.25, 0.25], ["Mn", "4b", 0.5, 0.5, 0.5], ["Ir", "4d", 0.75, 0.75, 0.75]], "relaxed_in": "r²SCAN", "starting_structure": "a calculated one from the Open Quantum Materials Database"}, "ground_state": {"method": "r²SCAN", "program": "dft", "energy_above_hull_meV_per_atom": 0, "magnetic_order": "ferrimagnetic"}, "notes_on_the_results": {"notes": ["In this method it is a semimetal, whose few free carriers depend on how the Fermi level is smeared. Their plasma energy comes out about 1.4 eV, which is too rough to count as a value, and the plasmon gets none either.", "Up to 8 eV, the mean ε₂ of the transitions between bands has local peaks of 56 at 0.8 eV and 44 at 2.1 eV. It is already over 1 at 0.3 eV, the lowest energy that is looked at, so no onset is given.", "The absorption of a small sphere of it in water has no strong, clear peak between 0.5 and 5 eV, but rises to 46 μm² per μm³ by 5 eV. The sphere's plasmon needs ε₁ near −3.5 and a small ε₂."]}, "run_times": {"this_property": ["r²SCAN single point with independent-particle optics (4 atoms, 16×16×16 k-mesh, 68 bands, k·p interpolation between the k-points, spin-polarised): 92 s on 4 vCPUs (Intel Xeon)."]}}